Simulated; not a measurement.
{"formula": "K4SnSb2F14", "space_group": "P-1", "property": "effective masses", "method": {"name": "r²SCAN without spin–orbit coupling or phonons, as the bare bands' conductivity masses, averaged over each edge's carriers at 300 K", "program": "The DFT code and BoltzTraP2 26.3.1", "known_error": "We have no test on bands as narrow as its holes', whose masses depend strongly on the functional, and whose real carriers often hop as small polarons, while in our tests the electrons' masses of 12 semiconductors were 8% off HSE06's."}, "notes": ["A carrier's mass is the harmonic mean over directions.", "The distance to the next band is the least at one k-point, among the states within 0.1 eV of the edge.", "A density-of-states mass gives the effective density of states at 300 K, and can lie under the conductivity mass where a band isn't parabolic.", "Values are capped at 50 mₑ. A heavier mass is only rough, and the interpolation's noise can make it far too light.", "Coordinates of k are in the reciprocal axes of the conventional cell.", "The remaining notes are on the crystal's structure and ground state.", "The gap of a halide in r²SCAN is typically 25 to 35% too narrow, by our tests."], "structure": {"cell": {"a": 6.728, "b": 7.431, "c": 7.586, "alpha": 92.57, "beta": 91.72, "gamma": 115.79}, "sites": [["K", "2i", 0.1481, 0.2665, 0.5855], ["K", "2i", 0.2844, 0.5519, 0.1434], ["Sn", "1a", 0, 0, 0], ["Sb", "2i", 0.3965, 0.8136, 0.6892], ["F", "2i", 0.061, 0.7697, 0.0546], ["F", "2i", 0.0803, 0.623, 0.6716], ["F", "2i", 0.1481, 0.1381, 0.2293], ["F", "2i", 0.2772, 0.9377, 0.4948], ["F", "2i", 0.2803, 0.1272, 0.8801], ["F", "2i", 0.4027, 0.5719, 0.8134], ["F", "2i", 0.4304, 0.662, 0.484]], "relaxed_in": "r²SCAN", "starting_structure": "a measured one from the Crystallography Open Database"}, "values": {"electron_mass_mₑ": 1.7, "electron_masses_by_direction_mₑ": {"at 13° from a": 1.0, "at 13° from the normal to the ab plane": 1.3, "at 3° from the normal to the ac plane": 33}, "electron_density_of_states_mass_mₑ": 2.8, "effective_density_of_conduction_states_at_300_K_per_cm3": 1.2e+20, "conduction_bottom_at": "zone-boundary point k = (0.5, −0.5, 0)", "distance_to_the_next_conduction_band_eV": 0.77, "hole_mass_mₑ": 18, "hole_masses_by_direction_mₑ": {"at 21° from c": 12, "at 24° from [111]": 16, "at 16° from a": "over 50"}, "hole_density_of_states_mass_mₑ": 13, "effective_density_of_valence_states_at_300_K_per_cm3": 1.2e+21, "valence_top_at": "zone-boundary point k = (0.5, −0.5, 0)", "distance_to_the_next_valence_band_eV": 0.28}, "ground_state": {"method": "r²SCAN", "program": "dft", "energy_above_hull_meV_per_atom": 0, "magnetic_order": "none"}, "notes_on_the_results": {"notes": ["Holes, whose edge lies at the zone-boundary point k = (0.5, −0.5, 0): 11.7 mₑ at 21° from c, 16.4 at 24° from [111] and 57 at 16° from a, with a harmonic mean of 18.3. Their density-of-states mass, with all bands and valleys, is 12.9 mₑ. At the edge's own wavevector, the next band lies 0.44 eV lower. Among the states within 0.1 eV of the edge, that vertical distance falls to about 0.28 eV."]}, "run_times": {"this_property": ["r²SCAN single point with band energies, 5 runs (21 atoms, 36 k-points): from 15 s (bands at 91 k-points) to 26 s (bands at 320 k-points) on 16 vCPUs (AMD EPYC), summing to 1.8 min.", "BoltzTraP2, band interpolation and Boltzmann transport (21 atoms, 3 bands, 621 irreducible k-points): 9 s on 4 vCPUs (AMD EPYC).", "Together these used 29 vCPU-minutes."]}}